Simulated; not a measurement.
{"formula": "Pr2TiO5", "space_group": "Pnma", "property": "surface energy and band edges", "of": {"face": "(1 1 0)", "termination": "half a plane of O, with Pr at 0.35 Å, Pr at 0.47 Å, Ti at 0.65 Å, 3 O at 0.81 Å, 3 O at 0.96 Å, Ti at 1.12 Å, Pr at 1.29 Å, Pr at 1.42 Å, 4 O at 1.80 Å and Pr at 2.17 Å beneath it as cut"}, "method": {"name": "r²SCAN on a slab, with HSE06 for the band edges that are marked so", "program": "our DFT code", "known_error": "In our tests on ten faces, ionisation energies were on average 0.4 eV off in HSE06 and 0.8 in r²SCAN, and up to 1.1 and 1.7 too low (MgO), and seven faces' affinities 0.3 and 0.4 eV off on average, and up to 0.9 and 1.2; the surface energy is untested."}, "notes": ["The cut leaves half of one plane on each side, and a face that ends in a whole plane can have very different values.", "The cut breaks 12.0 Pr–O (2.39 to 2.49 Å) and 3.0 Ti–O (2.02 Å) bonds per nm², for the two new faces together.", "The band edges leave out the 4f levels of Pr, which may really lie in the gap and set the ionisation energy or the affinity.", "The slab is bare and stoichiometric. A learned potential (PET-OMat) chose its cut and starting positions, from which r²SCAN relaxed it, with its middle held. A reconstruction may have been missed.", "The remaining notes are on the crystal's structure and ground state.", "Pr is calculated as trivalent, with its 4f electrons held in the core, so their moment and levels are left out. Its PAW file is pslibrary's, regenerated with an added f projector that was set by agreement with VASP.", "Pr's filled 4f level can really lie above the anions' bands, and narrow the gap greatly.", "The gap in r²SCAN is usually too narrow, unless a real 4f level lies inside it."], "structure": {"cell": {"a": 10.866, "b": 3.878, "c": 11.531}, "sites": [["Pr", "4c", 0.1031, 0.25, 0.2186], ["Pr", "4c", 0.138, 0.25, 0.5562], ["Ti", "4c", 0.1852, 0.25, 0.8744], ["O", "4c", 0.0264, 0.25, 0.8392], ["O", "4c", 0.2229, 0.25, 0.0338], ["O", "4c", 0.2641, 0.25, 0.3772], ["O", "4c", 0.2695, 0.25, 0.7299], ["O", "4c", 0.4907, 0.25, 0.1036]], "relaxed_in": "r²SCAN", "starting_structure": "a calculated one from the Materials Project", "slab": {"atoms": 160, "thickness_A": 18.3, "surface_cell": {"a": 11.54, "b": 11.53, "gamma": 90.0}}}, "values": {"surface_energy_J_per_m2": 0.93, "ionisation_energy_eV": 5.83, "electron_affinity_eV": 1.96, "ionisation_energy_hse06_eV": 6.54, "electron_affinity_hse06_eV": 1.37, "gap_at_face_eV": 3.87, "tensile_surface_stress_averaged_over_directions_N_per_m": 1.0, "outer_atoms_move_out_from_slab_middle_A": {"O": -0.15}}, "ground_state": {"method": "r²SCAN", "program": "our DFT code", "energy_above_hull_meV_per_atom": 0, "magnetic_order_without_4f_moments": "none"}, "notes_on_the_results": {"notes": ["Another cut of this face gives 0.94 J/m²."]}, "run_times": {"this_property": ["The learned potential PET-OMat, first guess at the structure, which DFT may not use (32 atoms): 16 s on 4 vCPUs (AMD EPYC).", "The learned potential PET-OMat, screening and relaxations of candidate slabs, 4 runs: from 2.2 min (at most 128 atoms, 1 face) to 19 min (at most 128 atoms, 14 faces) on 16 vCPUs, summing to 29 min.", "Our DFT code, r²SCAN relaxation in a fixed cell, 8 runs (cell with vacuum): from 22 s (32 atoms, 10 k-points, 7 steps) to 6.2 min (192 atoms, 4 k-points, 7 steps) on 16 vCPUs, summing to 18 min.", "Our DFT code, r²SCAN single point, 6 runs: from 20 s (32 atoms, 28 k-points) to 5.0 min (128 atoms, 4 k-points, cell with vacuum) on 4 vCPUs, summing to 8.2 min.", "Our DFT code, r²SCAN single point, 9 runs (cell with vacuum): from 35 s (128 atoms, 2 k-points) to 3.1 min (192 atoms, 4 k-points) on 16 vCPUs (Intel Xeon), summing to 12 min.", "Our DFT code, r²SCAN single point with band energies, 4 runs (cell with vacuum): from 2.3 min (64 atoms, 12 k-points, bands at 21 k-points) to 8.9 min (160 atoms, 4 k-points, bands at 12 k-points) on 16 vCPUs (Intel Xeon), summing to 21 min.", "Our DFT code, r²SCAN single point with band energies, 2 runs (32 atoms, bands at 1 k-point): 27 s (12 k-points) and 36 s (24 k-points) on 4 vCPUs (Intel Xeon).", "Our DFT code, HSE06 single point with band energies (32 atoms, 12 k-points, bands at 2 k-points): 4.5 min on 16 vCPUs (Intel Xeon).", "Our DFT code, HSE06 single point, 3 runs (cell with vacuum): from 96 min (128 atoms, 2 k-points) to 2.0 h (96 atoms, 4 k-points) on 32 vCPUs (Intel Xeon), summing to 5.5 h.", "Our DFT code, HSE06 single point (32 atoms, 8 k-points, cell with vacuum): 9.8 min on 16 vCPUs (Intel Xeon).", "Together these used 203 vCPU-hours.", "These runs were for 4 cuts of its faces together."]}}